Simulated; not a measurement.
{"formula": "BaRuGe", "space_group": "P4/nmm", "property": "relaxed structure and formation energy", "method": {"name": "r²SCAN+rVV10", "program": "dft", "known_error": "On layered crystals in our tests, it missed measured formation enthalpies by 0.08 eV per atom and volumes by 1.9% on average. Its competing phases and elements may have used one too. Put on one zero, their energies agreed within 0.13 meV per atom in nine of ten, but about one magnetic run in fifty ended in another state."}, "notes": ["A learned potential took the relaxation's first steps, and DFT finished it. No distortion of lower symmetry was looked for, except any that an order of spins or orbitals brings, so the crystal may be unstable against one.", "The hull is built from a list of measured and predicted phases of these elements, in the same method. Most of those were relaxed by a learned potential and then loosely by DFT, which in a few left the potential's cell as it was.", "In our tests the cohesive energies of 22 transition metals missed by 0.4 eV per atom on average, and a compound carries its elements' errors in proportion.", "The states at the Fermi level are averaged over about 0.1 eV.", "The formation energy is relative to bcc Ba, hcp Ru and diamond Ge.", "Our list of phases has no other structure of this formula, so none was compared."], "values": {"formation_energy_eV_per_atom": -0.502, "energy_above_hull_meV_per_atom": 12, "cohesive_energy_eV_per_atom": 4.83, "band_gap_eV": 0.0, "states_at_fermi_level_per_eV_per_atom": 0.41, "unenhanced_sommerfeld_coefficient_mJ_per_K2_per_mol_of_atoms": 0.97, "density_g_per_cm3": 6.82, "volume_Å3_per_atom": 25.25, "magnetic_order": "none", "dimensions_of_bonding": 2, "is_polar": false, "nearest_neighbours_Å": {"Ru–Ge": 2.49, "Ba–Ru": 3.26}, "neighbours": {"Ba": "4 Ru at 3.26 Å and 6 Ge (4 at 3.37, 1 at 3.54 and 1 at 4.22 Å)", "Ru": "4 Ge at 2.49 Å, 4 Ru at 3.12 Å and 4 Ba at 3.26 Å", "Ge": "4 Ru at 2.49 Å, 6 Ba (4 at 3.37, 1 at 3.54 and 1 at 4.22 Å) and 4 Ge at 3.87 Å"}, "lowest_mixture_of_other_formulas": [{"formula": "BaRu2Ge2", "space_group": "Fddd", "share_of_atoms": 0.556, "formation_energy_eV_per_atom": -0.529, "structure_is_from": "the Materials Project"}, {"formula": "Ba2Ge", "space_group": "Pnma", "share_of_atoms": 0.333, "formation_energy_eV_per_atom": -0.662, "structure_is_from": "the Materials Project"}, {"formula": "Ru", "share_of_atoms": 0.111}], "energy_above_that_mixture_meV_per_atom": 12}, "structure": {"origin_choice": 2, "cell": {"a": 4.418, "c": 7.763}, "sites": [["Ba", "2c", 0.25, 0.25, 0.3092], ["Ru", "2a", 0.75, 0.25, 0], ["Ge", "2c", 0.25, 0.25, 0.8533]], "relaxed_in": "r²SCAN+rVV10", "before_relaxation": {"source": "a calculated one from the Open Quantum Materials Database", "space_group": "P4/nmm", "origin_choice": 2, "cell": {"a": 4.434, "c": 8.61}, "sites": [["Ba", "2c", 0.25, 0.25, 0.2923], ["Ru", "2a", 0.75, 0.25, 0], ["Ge", "2c", 0.25, 0.25, 0.8674]]}}, "notes_on_the_results": {"notes": ["The strongest bonds, judged by their lengths, form layers, and the shortest contact between those is Ba–Ge at 4.22 Å.", "No lower state came from starting with parallel or opposed spins."]}, "run_times": {"relaxation_and_ground_state": ["The learned potential PET-MAD, first guess at the structure, which DFT may not use (6 atoms): 12 s on 4 vCPUs (Intel Xeon).", "r²SCAN+rVV10 single point, 10 runs: from 5 s (6 atoms, 75 k-points, spin-polarised) to 22 s (12 atoms, 128 k-points, spin-polarised, light settings) on 4 vCPUs (AMD EPYC), summing to 1.7 min.", "r²SCAN+rVV10 single point, 2 runs (12 atoms, 128 k-points, spin-polarised, light settings): 9 to 10 s each on 16 vCPUs (AMD EPYC).", "r²SCAN+rVV10 relaxation (6 atoms, 294 k-points, 6 steps): 9 s on 16 vCPUs (AMD EPYC).", "r²SCAN+rVV10 single point with band energies (6 atoms, 294 k-points, bands at 160 k-points): 8 s on 16 vCPUs (AMD EPYC).", "Together these used 17 vCPU-minutes."]}}